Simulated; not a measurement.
{"material": "amorphous Si₄₃N₂₇C₂₁H₉ at 2.811 g/cm³", "nominal_atomic_percent": {"C": 21.0, "H": 9.0, "N": 27.0, "Si": 43.0}, "how_its_cells_were_made": "Learned potentials (NEPs) cooled 6 melts of about 108 atoms (starting temperature 4000 K) at 8.8 to 35 K/ps, at the stated density. Of several coolings of each, the amorphous one of lowest energy was annealed by the learned potential PET-MAD. The amorphous ones were 3 from the NEP fitted to PBEsol. VASP, in r²SCAN+rVV10 without spin, then relaxed each glass's atoms at 0 K. Springs hindered gas molecules from forming while it was hot. The density is an input. So fast a quench leaves far more dangling bonds than a real film has, and the composition may really crystallise or unmix.", "cell": "Number 2 of 3. One cell's values scatter about the glass's.", "atoms_in_the_cell": {"C": 23, "H": 10, "N": 30, "Si": 47}, "structure": {"method": "A learned potential's quench, last relaxed in r²SCAN+rVV10 by our DFT code.", "cubic_cell_side_angstrom": 10.618, "positions_angstrom": {"C": [[4.0, 2.37, 3.24], [8.54, 1.37, 9.91], [7.68, 7.86, 8.51], [8.7, 10.43, 7.63], [4.16, 8.23, 4.07], [9.77, 2.88, 7.37], [2.74, 6.25, 2.2], [1.44, 2.94, 5.55], [4.64, 9.05, 6.94], [6.93, 3.34, 3.83], [7.31, 8.73, 5.33], [6.42, 8.79, 2.3], [4.52, 7.58, 0.61], [10.37, 5.79, 1.92], [6.7, 8.91, 9.35], [2.54, 7.29, 8.61], [10.45, 3.72, 10.12], [7.81, 4.48, 9.01], [4.25, 2.43, 6.29], [8.86, 1.31, 5.03], [5.94, 0.46, 4.55], [7.75, 5.4, 6.31], [7.57, 6.56, 0.59]], "H": [[0.94, 8.91, 0.25], [9.59, 8.59, 0.31], [3.21, 0.38, 4.89], [0.7, 10.55, 6.94], [2.41, 0.72, 7.14], [4.65, 7.24, 4.12], [0.5, 1.39, 0.51], [9.03, 1.05, 3.98], [0.4, 2.98, 0.07], [0.4, 0.91, 8.77]], "N": [[1.62, 8.2, 0.51], [10.01, 10.5, 2.16], [9.02, 8.17, 2.76], [7.73, 3.67, 1.06], [4.08, 4.73, 4.31], [1.95, 8.52, 5.95], [1.14, 8.33, 3.24], [0.61, 5.29, 7.52], [3.17, 5.04, 6.97], [9.33, 9.41, 10.37], [2.11, 2.92, 8.49], [6.98, 2.61, 6.8], [1.79, 6.09, 4.83], [1.52, 3.94, 3.03], [5.2, 4.82, 1.83], [10.52, 8.25, 7.74], [3.35, 4.9, 10.12], [5.01, 3.14, 8.95], [5.81, 0.62, 8.33], [7.48, 0.9, 1.9], [9.65, 4.22, 4.54], [1.8, 1.22, 2.71], [3.28, 1.81, 0.22], [9.79, 2.65, 2.38], [4.46, 10.46, 2.01], [5.31, 5.85, 8.39], [10.06, 9.42, 5.05], [10.09, 6.49, 9.67], [7.71, 6.21, 3.46], [3.7, 9.78, 9.6]], "Si": [[9.19, 8.94, 8.63], [5.13, 3.83, 3.24], [8.63, 10.17, 5.75], [4.35, 1.35, 4.75], [1.34, 7.23, 1.92], [10.47, 4.18, 2.99], [3.41, 3.17, 9.72], [9.64, 1.25, 8.33], [2.51, 0.4, 9.98], [8.14, 3.88, 7.32], [7.98, 4.87, 4.53], [2.3, 7.78, 4.43], [7.41, 7.37, 6.64], [0.65, 6.82, 8.37], [2.5, 2.18, 6.92], [7.51, 8.0, 3.6], [0.5, 3.72, 8.37], [7.97, 2.57, 2.36], [5.13, 9.66, 8.56], [6.57, 4.95, 0.83], [6.17, 0.0, 2.64], [4.36, 4.32, 5.96], [4.55, 8.68, 2.27], [3.09, 8.22, 10.18], [8.54, 3.23, 10.21], [8.74, 6.62, 2.08], [3.58, 5.74, 8.51], [8.83, 0.14, 0.8], [5.94, 4.56, 9.33], [7.35, 0.17, 8.9], [3.1, 8.32, 7.16], [2.18, 2.56, 3.76], [10.12, 2.75, 5.54], [5.91, 5.77, 6.71], [3.95, 5.8, 1.02], [1.64, 4.99, 6.15], [7.11, 1.94, 5.13], [0.28, 1.32, 1.97], [8.27, 6.32, 9.48], [5.43, 9.3, 5.3], [3.43, 1.24, 1.91], [0.47, 9.21, 6.39], [6.38, 8.06, 0.47], [2.57, 5.22, 3.57], [10.26, 9.18, 3.32], [10.49, 5.33, 0.22], [5.52, 2.16, 7.62]]}}, "density": {"method": "It's an input.", "g_per_cm3": 2.81}, "pressure": {"method": "The static pressure at that density, in r²SCAN+rVV10 by our DFT code.", "known_error": "It was within 1.5 GPa of VASP's in 19 films. It depends on the quench, and isn't a prediction of a deposited film's stress.", "gpa": -2.8}, "thermal_conductivity": {"method": "Calculated by the harmonic theory of Allen and Feldman, in r²SCAN+rVV10 without spin, by our plane-wave PAW DFT code. That relaxed the cell's atoms again at its volume, to 0.003 eV/Å, and found its force constants by perturbation theory, at 500 eV and the k-point (¼, ¼, ¼). They were interpolated to 4×4×4 wavevectors, with the long-ranged forces of the Born charges. A mode's diffusivity sums its couplings to the others by the heat flux, and we gave that sum's delta function a Gaussian's standard deviation of 1.7 meV, which is four spacings of the lower half of the modes. The modes have Bose–Einstein statistics, and the structure is frozen at every temperature. Anharmonicity, the long free paths of sound waves, any electrons' heat and a film's interfaces are left out.", "known_error": "It failed its check, and can read far too low. For 17 films of silicon nitride, silicon and carbon at room temperature, it gave a median 0.7 of the measured value, and 0.4 to 1.0 for eight in ten. It told them apart no better than one constant does. Hydrogenated silicon came out at a third of the measured value, and a bulk diamond-like carbon at under a tenth. Three carbon films read 0.8 to 1.5 at room temperature, and 0.4 to 0.9 at 100 K.", "cautions": ["Some of these results are doubtful; see the notes after them."], "at_300_k_w_per_m_k": 1.33, "along_x_y_and_z_at_300_k_w_per_m_k": [1.32, 1.22, 1.44], "by_temperature_w_per_m_k": {"100 K": 0.509, "150 K": 0.816, "200 K": 1.04, "250 K": 1.21, "300 K": 1.33, "400 K": 1.48, "500 K": 1.57, "600 K": 1.63}, "notes_on_the_results": {"cautions": ["In this cell, halving or doubling the Gaussian changes the value at 100 K by 23%."]}}, "dielectric_response": {"method": "Perturbation theory in r²SCAN+rVV10 by our DFT code, on a shifted 2×2×2 mesh, with the ions' part from the harmonic modes at Γ. One soft mode can dominate that part in a cell.", "known_error": "These weren't checked against measurements, and defect levels in a quenched cell's gap can inflate them. In 16 cells the electronic constant was a median 7% above that of a method in VASP, and the static one 11%.", "electronic_dielectric_constant": 5.61, "static_dielectric_constant": 9.58, "mean_born_charges_e": {"C": -2.35, "H": -0.15, "N": -2.7, "Si": 2.91}}, "notes_on_the_results": {"remarks": ["3 of the 6 melts ended with crystallites or stacked layers, and are left out."]}, "run_times": ["r²SCAN+rVV10 relaxation, perturbation theory with a field and Allen–Feldman sums in our DFT code (110 atoms): 637 s on 16 vCPUs (AMD EPYC)."]}